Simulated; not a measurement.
{"formula": "PtAg3", "space_group": "Pm-3m", "property": "relaxed structure and formation energy", "method": {"name": "r²SCAN", "program": "our DFT code", "known_error": "On alloys and other crystals with few anions or none in our tests, it missed measured formation enthalpies by 0.05 eV per atom and volumes by 1.5% on average."}, "notes": ["A learned potential took the relaxation's first steps, and DFT finished it. No distortion of lower symmetry was looked for, except any that an order of spins or orbitals brings, so the crystal may be unstable against one.", "The values with spin–orbit coupling rest on a further run, with no atom moved. All the others leave it out. In our tests on six compounds, our DFT code and VASP differed by 0.01 eV per atom on average in the coupling's effect on the formation energy.", "The hull is built from a list of measured and predicted phases of these elements, in the same method. Most of those were relaxed by a learned potential and then loosely by DFT, which in a few left the potential's cell as it was.", "In our tests the cohesive energies of 22 transition metals missed by 0.4 eV per atom on average, and a compound carries its elements' errors in proportion.", "The states at the Fermi level are averaged over about 0.1 eV.", "The formation energy is relative to fcc Pt and fcc Ag."], "values": {"formation_energy_eV_per_atom": -0.018, "energy_above_hull_meV_per_atom": 27, "cohesive_energy_eV_per_atom": 3.59, "band_gap_eV": 0.0, "states_at_fermi_level_per_eV_per_atom": 0.3, "unenhanced_sommerfeld_coefficient_mJ_per_K2_per_mol_of_atoms": 0.7, "density_g_per_cm3": 12.95, "volume_Å3_per_atom": 16.63, "magnetic_order": "none", "formation_energy_with_spin_orbit_eV_per_atom": 0.002, "band_gap_with_spin_orbit_eV": 0.0, "states_at_fermi_level_with_spin_orbit_per_eV_per_atom": 0.3, "dimensions_of_bonding": 3, "is_polar": false, "nearest_neighbours_Å": {"Pt–Ag": 2.86}, "neighbours": {"Pt": "12 Ag at 2.86 Å [cuboctahedron]", "Ag": "4 Pt at 2.86 Å and 8 Ag at 2.86 Å [cuboctahedron]"}, "lowest_mixture_of_other_formulas": [{"formula": "PtAg2", "space_group": "P-3m1", "share_of_atoms": 0.6, "formation_energy_eV_per_atom": -0.057, "structure_is_from": "Alexandria"}, {"formula": "PtAg7", "space_group": "Fm-3m", "share_of_atoms": 0.4, "formation_energy_eV_per_atom": -0.026, "structure_is_from": "Alexandria"}], "energy_above_that_mixture_meV_per_atom": 27}, "structure": {"cell": {"a": 4.051}, "sites": [["Pt", "1a", 0, 0, 0], ["Ag", "3c", 0, 0.5, 0.5]], "relaxed_in": "r²SCAN", "before_relaxation": {"source": "a calculated one from the Materials Project", "space_group": "Pm-3m", "cell": {"a": 4.056}, "sites": [["Pt", "1a", 0, 0, 0], ["Ag", "3c", 0, 0.5, 0.5]]}}, "notes_on_the_results": {"notes": ["Learned potentials relaxed some other structures of this formula and put them higher, and DFT didn't calculate them, so one may still be lower. The nearest are in space groups I4/mmm and P6_3/mmc, and are estimated to lie about 15 and 20 meV per atom higher.", "The relaxed crystal is itself among the listed phases, one from the Materials Project, and the Materials Project or the COD lists a sample in its space group.", "No lower state came from starting with parallel spins."]}, "run_times": {"relaxation_and_ground_state": ["Our DFT code, r²SCAN single point, 4 runs (4 atoms): from 2 s (500 k-points, light settings) to 6 s (500 k-points, spin-polarised, light settings) on 4 vCPUs (AMD EPYC), summing to 16 s.", "Our DFT code, r²SCAN relaxation, 2 runs (4 atoms, 4 steps): 7 s (9×9×9 k-mesh) and 25 s (3,456 k-points) on 4 vCPUs (AMD EPYC).", "Our DFT code, r²SCAN single point with band energies (4 atoms, 686 k-points, bands at 140 k-points): 6 s on 4 vCPUs (AMD EPYC).", "Our DFT code, r²SCAN single point with density of states (4 atoms, 2,048 k-points): 5 s on 4 vCPUs (AMD EPYC).", "Our DFT code, r²SCAN+SOC single point with density of states (4 atoms, 2,048 k-points): 12 s on 16 vCPUs (AMD EPYC).", "Together these used 7.1 vCPU-minutes."]}}